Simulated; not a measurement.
{"property": "capture of carriers at a defect's level", "host": "monoclinic HfO₂", "formula": "HfO2", "space_group": "P2_1/c", "defect": "an interstitial F next to an interstitial H", "symbol": "F_i–H_i", "level": "(+1/0)", "series": ["Capture at the levels of F_i–H_i in monoclinic HfO₂", "Capture at the (+1/0) level of F_i in monoclinic HfO₂, alone and with a neighbouring defect", "Capture at the (+1/0) level of H_i in monoclinic HfO₂, alone and with a neighbouring defect"], "method": "Every value is calculated by DFT, and not measured, in our plane-wave PAW DFT code. Each is under its method's name: the screened hybrid HSE06; DD-r²SCAN, which is r²SCAN with a share of 1/ε∞ = 0.22 of unscreened exact exchange; the middle-range hybrid HISS; or plain r²SCAN, whose gap is too narrow. The cell has 144 sites, on r²SCAN's lattice, with one mean-value k-point and smooth cutoffs centred on 510 eV (HSE06 and HISS) and 570 eV (DD-r²SCAN and r²SCAN). Each charge's start came from a search of many sites, shapes and spins in r²SCAN and HSE06, on an earlier build. HSE06 relaxed those starts. To find two states that a downhill path joins, one charge's structure is then given the other charge and relaxed. Each method relaxed both states at those spins, and followed each along the line through the minima, with closed shells kept unpolarised. Lower electronic states were searched for at both minima's structures, and not at the other points. The points take a looser SCF tolerance than the default, which moved a test's energy by under 0.2 meV. Where the carrier leaves its orbital on the defect, the difference of the two curves is extended as a straight line. Levels have Kumagai and Oba's correction (Phys. Rev. B 89, 195205), and count from that method's own band edges. The ions beyond the cell are added, as a second vibration that a point charge displaces, to the relaxation energies, Huang–Rhys factors, light, barriers and cross-sections. Cross-sections follow Alkauskas, Yan and Van de Walle (Phys. Rev. B 90, 075202), on each method's anharmonic curves. All take HSE06's electron–phonon coupling with the bands within 26 meV of the edge, uncorrected for the cell's charge, and a point charge's Sommerfeld factor at HSE06's harmonic mean mass. That analysis is by our own code. There is no spin–orbit coupling, dispersion term, vibrational entropy or narrowing of the gap by vibrations.", "lab_check": {"result": "This kind missed most of the marks that were set before it was compared with measurements. Only its levels passed. The figures are HSE06's, mostly for Si, Ge and GaN, and no gate oxide or silicon nitride was checked.", "levels": "Passed in HSE06 and DD-r²SCAN, and missed in the other two. 55 of 57 were found, and missed by 0.13 eV on average (10% of the gap), and by up to 0.67. DD-r²SCAN's missed by 0.13, HISS's by 0.18 and r²SCAN's by 0.28. Differences within a host missed by 0.14 eV, which is 90% of their mean size, though those over 0.2 eV had the right sign in 93% of pairs. The only three in oxides (Ga₂O₃ and ZnO) were all about 0.4 eV too shallow (34 to 71% of their depth). HSE06's gaps of GaN and AlN are 8% too narrow, and the other hybrids' 5 to 16% too wide. Oxides' gaps may be further off.", "relaxation_energies": "Missed. 20 were too large by 0.17 eV on average (53% of the measured mean), as an offset and not a factor, and the other hybrids' were larger still. In GaN about 0.07 eV of that comes from how the measured ones are defined. Changes within a host were good to 28%, and those over 0.1 eV had the right sign in 96% of pairs. Ten phonon energies were 37% too low, largely as they leave out the ions beyond the cell.", "light": "Missed. All 16 energies were too low, by 0.45 eV on average (17%; DD-r²SCAN's missed by 12% and HISS's by 11%) and by up to 1.3 in ZnO, though changes over 0.2 eV within a host all had the right sign. Ten widths in GaN were within 11% on average, but their order was unreliable.", "cross_sections": "Missed badly. 30 of 44 got a value. The 16 that release under three times their relaxation energy were off by a median factor of 10, and by up to 10⁵. The other 14 were off by a median factor of about 6,000, and by up to 10¹⁰ or more, nearly all too low, as were all 7 at attractive centres.", "barriers": "Missed. The cross-sections' own had a value for only 11, which missed by 0.02 eV on average, or as much as their size. Of the 16 classical barriers on the curves, 8 were under 0.1 eV, and the rest were 0.12 to 2.3 eV. So a high barrier or a small cross-section here doesn't show that the real capture is slow."}, "known_error": "A random sample, of 69 levels of 25 defects, was repeated in HSE06 in a cell about twice as large, at one k-point. In gaps over 2 eV the levels moved by 0.3% of the gap on average, the relaxation energies by 1.5% of their mean and the barriers by 5% of theirs. In narrower gaps those were 1.3%, 7% and 27%, the last mostly in a few cases. Cross-sections typically moved under twofold, but at worst by over 10⁵ (in Ge). By the later, fuller set of those repeats, about one in nine distances between the minima, and one in seven Huang–Rhys factors, moved by 10% or more. Searching 26 crossings in all coordinates changed their barriers by about 20% of their mean, and lowered 5 by over 0.1 eV. In a small cell, VASP's HSE06 repeated 172 sums of the two relaxation energies to 0.3% of their mean in the wider gaps, and to 0.5% in the narrower. In one more it ended in another electronic state, and was 55% higher. A barrier that rests on an extended curve is rough. Searching 61 defects again, with three times the random moves, found a lower state at 7 of their 183 stable charges (4%).", "definitions": "Q is the mass-weighted distance along the straight line from the higher charge's minimum (x = 0) to the lower's (x = 1). A charge's relaxation energy is its energy at the other's structure above its own minimum. Its phonon energy is from the cell's curvature along Q about that minimum, and its Huang–Rhys factor counts the phonons in its relaxation. A barrier on the curves is the least classical energy at which the two states meet, with the carrier at its band's edge. Tunnelling or a crossing off the line can make a real activation energy far lower, and a repulsive centre's field adds to it. Marcus's is (released − λ)²/4λ, for the mean relaxation energy λ, where the two are within twofold. A capture is inverted if it releases more than the final charge's relaxation energy. Light's energies are vertical ones, between the level and that band's edge. They're given where they lie in the gap and both charges keep the carrier on the defect, and don't show that it glows. A width is at half height, for a Gaussian. It takes one vibration along the line for all those in the cell, and so is narrower than they would give wherever soft and stiff ones both take part. A cross-section is for direct capture by many phonons alone, into one final structure, and is the coefficient over √(3kT/m), with the density-of-states mass. It leaves out capture through excited or hydrogen-like states, other vibrations, Auger capture and light, so a real one can be far larger. The carrier is taken to be in its band, though many oxides trap holes by themselves. A host's atom between the sites, with an empty site beside it, has sometimes just swung aside by about 1 Å, with its bonds whole. A small v is a vacancy.", "notes_with_values_in_HSE06_unless_they_name_another_method": ["In this host HSE06 traps a hole with no defect, about 0.11 eV from its band's edge. So a defect binds one only by as much as its level is deeper than that."], "band_gap_eV": {"HSE06": 5.72, "DD-r²SCAN": 6.58, "HISS": 6.58, "r²SCAN": 4.59}, "level_above_valence_band_eV": {"HSE06": 0.95, "DD-r²SCAN": 1.43, "HISS": 1.45, "r²SCAN": 0.33}, "distance_between_the_minima_u½Å": {"HSE06": 3.51, "DD-r²SCAN": 3.69, "HISS": 3.78, "r²SCAN": 3.27}, "longest_move_of_an_atom_Å": {"HSE06": 0.3, "DD-r²SCAN": 0.3, "HISS": 0.31, "r²SCAN": 0.27}, "part_of_each_relaxation_energy_from_ions_beyond_the_cell_eV": 0.28, "states": [{"charge": 1, "net_spin_μB": 1, "structure_in_HSE06": "One H lies between the sites, with 1 O at 0.97 Å. One F lies between the sites, with 6 O at 2.12 to 2.64 Å and 3 Hf at 2.22 to 2.48 Å. Those two atoms are 3.23 Å apart.", "relaxation_is_a_rough_one_from_an_extended_curve_in": "HSE06, DD-r²SCAN and r²SCAN", "relaxation_energy_eV": {"HSE06": 1.38, "DD-r²SCAN": 1.52, "HISS": 1.6, "r²SCAN": 1.16}, "phonon_energy_meV": {"HSE06": 29, "DD-r²SCAN": 28, "HISS": 28, "r²SCAN": 27}, "Huang_Rhys_factor": {"HSE06": 42.0, "DD-r²SCAN": 47.0, "HISS": 50.0, "r²SCAN": 36.0}}, {"charge": 0, "net_spin_μB": 0, "structure_in_HSE06": "One H lies between the sites, with 1 O at 0.96 Å. One F lies between the sites, with 3 Hf at 2.11 to 2.46 Å and 6 O at 2.24 to 2.58 Å. Those two atoms are 3.18 Å apart.", "relaxation_energy_eV": {"HSE06": 1.68, "DD-r²SCAN": 1.73, "HISS": 1.79, "r²SCAN": 1.51}, "phonon_energy_meV": {"HSE06": 32, "DD-r²SCAN": 31, "HISS": 31, "r²SCAN": 32}, "Huang_Rhys_factor": {"HSE06": 48.0, "DD-r²SCAN": 50.0, "HISS": 53.0, "r²SCAN": 42.0}}], "electron_capture": {"reaction": "F_i–H_i(+1) + e⁻ → F_i–H_i(0)", "centre": "attractive", "energy_released_eV": {"HSE06": 4.77, "DD-r²SCAN": 5.15, "HISS": 5.13, "r²SCAN": 4.26}, "Marcus's_barrier_eV": {"HSE06": 1.71, "DD-r²SCAN": 1.91, "HISS": 1.73, "r²SCAN": 1.6}, "emitted_light_eV": {"HSE06": 3.08, "DD-r²SCAN": 3.42, "HISS": 3.34, "r²SCAN": 2.75}, "its_width_at_0_K_eV": {"HSE06": 0.61, "DD-r²SCAN": 0.61, "HISS": 0.61, "r²SCAN": 0.6}, "doubts_on_the_cross_section": "An attractive centre often captures much faster through its hydrogen-like states.", "direct_multiphonon_cross_section_at_300_K_cm²": {"HSE06": "under 1e-24", "DD-r²SCAN": "under 1e-24", "HISS": "under 1e-24", "r²SCAN": "under 1e-24"}, "in_HSE06": {"coupling_eV_per_u½Å": 0.017, "coupling_taken_at": "F_i–H_i(+1)", "Sommerfeld_factor_at_300_K": 10.0}}, "hole_capture": {"reaction": "F_i–H_i(0) + h⁺ → F_i–H_i(+1)", "centre": "neutral", "energy_released_eV": {"HSE06": 0.95, "DD-r²SCAN": 1.43, "HISS": 1.45, "r²SCAN": 0.33}, "barrier_rests_on_an_extended_curve_in": "HSE06, DD-r²SCAN and r²SCAN", "barrier_on_the_curves_eV": {"HSE06": 0.04, "DD-r²SCAN": 0.0, "HISS": 0.01}, "Marcus's_barrier_eV": {"HSE06": 0.05, "DD-r²SCAN": 0.01, "HISS": 0.01, "r²SCAN": 0.19}, "absorbed_light_that_frees_the_carrier_eV": {"HSE06": 2.64, "DD-r²SCAN": 3.16, "HISS": 3.24, "r²SCAN": 1.84}, "doubts_on_the_cross_section": "A value over 1.4e-14 cm² passes what s-wave scattering allows at 300 K, so it only shows that the capture is very fast.", "direct_multiphonon_cross_section_at_300_K_cm²": {"HSE06": 5e-15, "DD-r²SCAN": 2e-14, "HISS": 1.9e-14, "r²SCAN": 3.6e-17}, "its_range_among_the_hybrids_in_decades": 0.6, "in_HSE06": {"coupling_eV_per_u½Å": 0.022, "coupling_taken_at": "F_i–H_i(+1)", "Sommerfeld_factor_at_300_K": 1.0, "coefficient_at_300_K_cm³_per_s": 3.3e-08, "cross_section_cm²": {"150 K": 5.3e-15, "450 K": 4.7e-15}, "its_activation_energy_near_300_K_eV": 0.0}}, "agreement_between_methods": {"the_level_lies": {"in the gap's lower half": "HSE06, DD-r²SCAN, HISS and r²SCAN"}, "the_lower_barrier_on_the_curves_is": {"the hole's": "HSE06, DD-r²SCAN, HISS and r²SCAN"}, "the_electron's_capture_is": {"inverted": "HSE06, DD-r²SCAN, HISS and r²SCAN"}, "the_hole's_capture_is": {"not inverted": "HSE06, DD-r²SCAN, HISS and r²SCAN"}, "range_of_λ_among_the_hybrids_as_percent_of_its_mean": 10}, "atoms_in_HSE06": {"orbital_that_takes_the_carrier": "By Löwdin's projections at x = 0.5 and one k-point, which can make like atoms differ, it has 58% on O3 (mostly p), 20% on O9 (mostly p) and 6% on F1 (mostly p), and 6% on the half of the atoms that is furthest from the defect.", "bonds_and_near_distances_that_change_most_Å_from_+1_to_0": ["O3–O9 2.23 → 2.49", "Hf2–F1 2.312 → 2.107", "Hf1–O3 2.210 → 2.050", "Hf1–O5 2.171 → 2.310", "Hf4–O3 2.216 → 2.079", "O9–Hf5 2.164 → 2.061", "Hf1–F1 2.222 → 2.320"], "columns": "atom | place at x = 0, in Å from the defect's middle | move to x = 1, in Å | moments at x = 0 and 1, in μB | Bader charges likewise", "nearest_atoms": ["F1 | 0.26 -1.19 -1.06 | 0.04 -0.09 0.28 | 0.08 0.00 | -0.78 -0.81", "H1 | -0.26 1.19 1.06 | -0.04 0.06 -0.01 | 0.00 0.00 | 0.60 0.60", "O1 | 0.04 0.43 0.54 | -0.02 0.04 0.04 | 0.00 0.00 | -1.33 -1.32", "O2 | 0.81 2.72 1.19 | 0.01 0.03 -0.01 | 0.00 0.00 | -1.37 -1.37", "O3 | 0.94 -0.33 -2.88 | -0.07 -0.09 0.09 | 0.67 0.00 | -0.90 -1.33", "Hf1 | -0.53 0.79 -1.68 | 0.07 -0.09 -0.04 | 0.01 0.00 | 2.80 2.79", "O4 | -1.98 2.18 2.09 | 0.00 0.00 0.00 | 0.00 0.00 | -1.42 -1.42", "Hf2 | -0.94 -1.49 0.89 | 0.02 -0.01 0.03 | 0.00 0.00 | 2.80 2.80", "O5 | -1.58 2.29 -0.52 | -0.01 0.02 0.01 | 0.00 0.00 | -1.40 -1.41", "Hf3 | 2.09 1.23 0.50 | -0.01 0.00 0.01 | 0.00 0.00 | 2.76 2.76", "Hf4 | 2.37 -1.86 -2.16 | -0.09 0.05 0.00 | 0.01 0.00 | 2.79 2.79", "O6 | 1.28 -3.45 -1.48 | 0.00 -0.01 0.00 | 0.00 0.00 | -1.34 -1.35", "O7 | -2.10 -0.36 -0.71 | 0.02 -0.01 -0.02 | 0.00 0.00 | -1.40 -1.40", "O8 | -1.64 -2.93 -0.50 | -0.01 -0.01 0.01 | 0.00 0.00 | -1.40 -1.40", "O9 | 1.15 0.02 -5.07 | 0.02 -0.02 -0.16 | 0.20 0.00 | -1.25 -1.34", "Hf5 | 0.35 0.75 -6.95 | 0.01 -0.01 -0.03 | 0.01 0.00 | 2.77 2.77"]}, "curves_in_HSE06": {"columns": "x | Q in u½Å | the cell's energy in eV above its own minimum, of F_i–H_i(+1) | of F_i–H_i(0). Brackets mark a point that the curve leaves out, as one charge's electrons are changing their state there or before it, and a dash one that wasn't obtained.", "points": ["-1.42 | -4.97 | 2.611 | 7.672", "-1.05 | -3.69 | 1.408 | 5.648", "-0.70 | -2.45 | 0.607 | 3.922", "-0.35 | -1.22 | 0.147 | 2.500", "0.00 | 0.00 | 0.000 | 1.398", "0.25 | 0.88 | 0.074 | 0.795", "0.50 | 1.75 | 0.288 | 0.358", "0.75 | 2.63 | 0.622 | 0.091", "1.00 | 3.51 | (0.971) | 0.000", "1.31 | 4.60 | (1.124) | 0.146", "1.63 | 5.71 | – | 0.609", "1.95 | 6.83 | – | 1.410", "2.27 | 7.97 | – | 2.613"]}, "host_crystal": {"primitive_cell_Å": ["5.1136 0.0000 -0.0068", "0.0000 5.1816 0.0000", "-0.8647 0.0000 5.2237"], "supercell_matrix": [[-1, 2, -1], [1, 2, 1], [2, -1, -1]], "nearest_image_Å": 12.4, "means_over_directions_in_r²SCAN": {"optical_permittivity": 4.55, "static_permittivity": 17.6, "mean_longitudinal_optical_phonon_meV": 83}, "masses_of_one_band_and_valley_in_HSE06": {"electron": {"density_of_states": 1.6, "harmonic_mean": 1.3}, "hole": {"density_of_states": 3.1, "harmonic_mean": 2.7}}}, "run_times": ["HSE06 relaxation and search for lower electronic states in our DFT code, 3 runs (146 atoms): 437 to 1,861 s each on 32 vCPUs (AMD EPYC, Intel Xeon).", "HSE06 in our DFT code: both charges' relaxations, the points of both curves, and the searches for lower electronic states (146 atoms): 5,971 s on 32 vCPUs (AMD EPYC).", "HSE06 relaxation of the perfect supercell, and band edges in the primitive cell, in our DFT code (144 atoms): 19 s on one H200.", "HSE06 electron–phonon couplings with the band edges in our DFT code (146 atoms): 7,461 s on 32 vCPUs (Intel Xeon).", "DD-r²SCAN in our DFT code: both charges' relaxations, the points of both curves, and the searches for lower electronic states (146 atoms): 23,770 s on 32 vCPUs (Intel Xeon).", "DD-r²SCAN relaxation of the perfect supercell, and band edges in the primitive cell, in our DFT code (144 atoms): 26 s on one H200.", "HISS in our DFT code: both charges' relaxations, the points of both curves, and the searches for lower electronic states (146 atoms): 6,668 s on 32 vCPUs (Intel Xeon).", "HISS relaxation of the perfect supercell, and band edges in the primitive cell, in our DFT code (144 atoms): 49 s on one H200.", "r²SCAN in our DFT code: both charges' relaxations, the points of both curves, and the searches for lower electronic states (146 atoms): 2,772 s on 32 vCPUs (Intel Xeon).", "r²SCAN relaxation of the perfect supercell, and band edges in the primitive cell, in our DFT code (144 atoms): 21 s on 32 vCPUs (AMD EPYC)."]}